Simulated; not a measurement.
{"formula": "LaNiPtAl5", "space_group": "Imm2", "property": "electric field gradients and quadrupole couplings", "method": {"name": "r²SCAN", "program": "our DFT code", "known_error": "These runs use's own PAW data, which differ from the ground state's."}, "notes": ["The gradients are for atoms at rest. Vzz is the tensor's principal value of largest size. A coupling is the size of eQVzz/h, for the isotope's tabulated quadrupole moment Q (Stone, IAEA, INDC(NDS)-0833, 2021). A site's number counts its element's sites in the structure's order.", "Spin–orbit coupling is left out, which can move the gradients at and beside Pt. In our tests it moved some heavy elements' by next to nothing, and Bi's in Bi₂Se₃ by over half.", "At La, Ni, Al1, Al2 and Al3, a coarser mesh of k-points may change the gradient by up to a quarter, or by 0.04 × 10²¹ V/m² where it is small.", "We haven't compared a gradient at Pt with measurement, so the known error doesn't cover it."], "caution": "Some of these results are doubtful; see the notes after them.", "values": {"sites": {"La": {"Vzz_1e21_V_per_m2": 15.2, "asymmetry": 0.05, "isotope": "139La", "quadrupole_coupling_size_MHz": 75.5, "highest_NQR_line_MHz": 16.2}, "Ni": {"Vzz_1e21_V_per_m2": 1.36, "asymmetry": 0.75, "isotope": "61Ni", "quadrupole_coupling_size_MHz": 5.31, "highest_NQR_line_MHz": 2.9}, "Pt": {"Vzz_1e21_V_per_m2": 3.2, "asymmetry": 0.07, "Vzz_axis": "along b"}, "Al1": {"Vzz_1e21_V_per_m2": -5.18, "asymmetry": 0.03, "isotope": "27Al", "quadrupole_coupling_size_MHz": 18.4, "highest_NQR_line_MHz": 5.51}, "Al2": {"Vzz_1e21_V_per_m2": -1.92, "asymmetry": 0.86, "isotope": "27Al", "quadrupole_coupling_size_MHz": 6.82, "highest_NQR_line_MHz": 1.85}, "Al3": {"Vzz_1e21_V_per_m2": 2.0, "asymmetry": 0.91, "isotope": "27Al", "quadrupole_coupling_size_MHz": 7.11, "highest_NQR_line_MHz": 1.91}}}, "structure": {"cell": {"a": 4.076, "b": 7.147, "c": 9.819}, "sites": [["La", "2a", 0, 0, 0], ["Ni", "2b", 0, 0.5, 0.2434], ["Pt", "2b", 0, 0.5, 0.7692], ["Al", "2b", 0, 0.5, 0.0134], ["Al", "4d", 0, 0.1833, 0.6634], ["Al", "4d", 0, 0.1952, 0.3473]], "relaxed_in": "r²SCAN", "starting_structure": "a calculated one from the Open Quantum Materials Database"}, "ground_state": {"method": "r²SCAN", "program": "our DFT code", "energy_above_hull_meV_per_atom": 11, "magnetic_order": "none"}, "notes_on_the_results": {"notes": ["By Löwdin's projections in our DFT code, Pt's d orbitals hold 9.02 electrons, and dxy + dx²−y² − (dxz + dyz)/2 − dz² is +0.03, with z along the axis of Vzz. These counts move charge from anions to cations, so they compare only between sites with like neighbours, and to about 0.03 electron. A positive imbalance makes Vzz more positive, but uneven p orbitals, which aren't counted, often outweigh it.", "The gradient at Pt is what is left of large parts that cancel.", "The gradient at Ni is less sure than the known error says. In our repeats of gradients over 0.3 × 10²¹ V/m² that passed our other checks, our DFT code's and VASP's sizes differed by over a quarter at 17 of 48 sites of Ni, against 4% of the sites of most other elements.", "Where the asymmetry is near 1, Vzz's sign and axis say little."]}, "run_times": {"this_property": ["Our DFT code, r²SCAN single point with electric field gradients (8 atoms, 2,880 k-points): 85 s on 4 vCPUs (Intel Xeon).", "Our DFT code, r²SCAN single point with electric field gradients on a coarser k-mesh as a check (8 atoms, 1,536 k-points): 2.0 min on 4 vCPUs (Intel Xeon).", "Our DFT code, r²SCAN single point (8 atoms, 640 k-points): 31 s on 4 vCPUs (AMD EPYC).", "Together these used 16 vCPU-minutes."]}}